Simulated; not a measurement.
{"formula": "MgS", "space_group": "Fm-3m", "property": "infrared spectrum", "method": {"name": "r²SCAN, from the harmonic vibrations at Γ and the Born charges", "program": "dft", "known_error": "In our tests of r²SCAN on 200 measured infrared and Raman lines of 41 crystals, half of the frequencies were within 1.6% and nine in ten within 7%, soft ones worst, but no intensity was compared with a measurement."}, "notes": ["By symmetry, the optical modes are T1u, seen in infrared spectra alone.", "The lines are at their harmonic, transverse frequencies. Stability away from Γ wasn't calculated. Intensities are areas, averaged over directions and for a mole of the formula as it's written. A relative one has the largest as 100. Only the main shares of the kinetic energy are given.", "The remaining notes are on the crystal's structure and ground state.", "The gap in r²SCAN is typically 20 to 30% too narrow, by our tests."], "caution": "The crystal's structure or ground state is in some doubt; see the notes after the results.", "structure": {"cell": {"a": 5.204}, "sites": [["Mg", "4a", 0, 0, 0], ["S", "4b", 0.5, 0.5, 0.5]], "relaxed_in": "r²SCAN", "starting_structure": "a measured one from the Crystallography Open Database"}, "values": {"infrared_active_lines": 1, "strongest_line_cm-1": 236, "its_intensity_km_per_mol": 1125, "total_intensity_km_per_mol": 1125, "highest_polar_longitudinal_frequency_cm-1": 407, "lines": [{"frequency_cm-1": 236, "symmetry": "T1u", "relative_intensity": 100, "raman_active": false, "kinetic_energy": "Mg 57%, S 43%"}]}, "measured": ["The measured highest infrared-active phonon that isn't an LO mode is 240 cm⁻¹, by infrared spectroscopy (quoted by Chmeruk and Núñez-Valdez, arXiv:2212.11645, 2022).", "A measured frequency includes anharmonicity, which a harmonic one leaves out, and a mode that the measurement doesn't see can lie higher.", "Measured: zone-centre LO phonon 430 cm⁻¹ (NaCl type)."], "ground_state": {"method": "r²SCAN", "program": "dft", "energy_above_hull_meV_per_atom": 0, "magnetic_order": "none"}, "notes_on_the_results": {"notes": ["The measured lines, matched by symmetry and order, are as quoted by Chmeruk and Núñez-Valdez (arXiv:2212.11645).", "The Born charges, as means over directions and each element's atoms, are 2.31 for Mg and −2.31 for S. A flat surface's strongest phonon polariton, at which the permittivity is −1, lies at 383 cm⁻¹.", "The remaining notes are on the crystal's structure and ground state.", "Learned potentials relaxed some other structures of this formula and put them higher, and DFT didn't calculate them, so one may still be lower."]}, "run_times": {"this_property": ["r²SCAN DFPT Γ-point phonons, permittivity and Born charges with their ground state (2 atoms, 6×6×6 k-mesh, 6×6×6 k-mesh for the field's response in a reduced basis): 10 s on 4 vCPUs (AMD EPYC)."]}}